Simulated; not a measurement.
{"formula": "Ba3Al2P4", "space_group": "C2/c", "property": "lattice thermal conductivity", "of": {"temperature_K": 300}, "method": {"name": "the phonons' Boltzmann equation with three-phonon, four-phonon and isotope scattering, and wave-like tunnelling between branches, on forces from r²SCAN+rVV10", "program": "The DFT code, phono3py 4.13 and FourPhonon 1.3, with our own scripts for the force constants", "known_error": "In our test of r²SCAN near 300 K on 44 crystals that are bonded in three dimensions, it lay typically 13% above single crystals' measured values and 50% above polycrystals', and one in ten was off by a factor of 2."}, "notes": ["The crystal is taken as perfectly ordered, and any mixing of its elements on one kind of site, as in a solid solution, would usually lower the conductivity, and greatly if their masses differ widely.", "The conductivity is a mean over directions, for the perfect lattice as it is at 0 K, whether or not that survives to this temperature.", "The force constants were fitted to the forces in 78 randomly displaced supercells, with Born charges found by perturbation theory with r²SCAN.", "The strongest bonds set the cubic forces' share, which says little of a loosely held atom.", "The carriers' medians are weighted by the heat that each mode carries, and that of the free path needn't be the product of the other two. These medians follow whichever modes still carry the heat, so more scattering can raise them.", "Branches are counted from the lowest at each wavevector.", "The phonons' mesh has 350 wavevectors, and a listed mode's share of the heat is that of all its equivalent wavevectors together. The modes nearest Γ also stand for the longer waves that the mesh misses, so their shares, and those of the lowest frequencies, depend on the mesh.", "Tunnelling between branches is in the conductivity, and is left out of the shares of the heat and of the medians.", "An element's sites are numbered in the order in which the structure lists them.", "Wavevectors q are in the reciprocal axes of the conventional cell.", "The remaining notes are on the crystal's structure and ground state.", "The gap in r²SCAN+rVV10 is typically 20 to 30% too narrow, by our tests."], "caution": "The crystal's structure or ground state is in some doubt; see the notes after the results.", "values": {"conductivity_W_per_m_K": 2.1, "conductivity_by_axis_W_per_m_K": {"a": 2.2, "b": 2.1, "c": 1.9}, "principal_conductivities_W_per_m_K": [1.8, 2.1, 2.3], "isotopically_pure_conductivity_W_per_m_K": 2.1, "conductivity_in_100_nm_grains_W_per_m_K": 1.3, "conductivity_by_axis_within_one_100_nm_grain_W_per_m_K": {"a": 1.3, "b": 1.4, "c": 1.2}, "frequency_below_which_heat_is_carried_in_100_nm_grains_cm-1": {"50%": 41, "90%": 187}, "percent_of_heat_by_the_lowest_three_branches_in_100_nm_grains": 59, "lattice_thermal_diffusivity_mm2_per_s": 1.5, "isochoric_heat_capacity_MJ_per_m3_K": 1.37, "heat_carriers": {"median_free_path_nm": 57, "median_speed_km_per_s": 2.3, "median_lifetime_ps": 20, "percent_of_heat_capacity_that_carries_half_the_heat": 0.44}, "frequency_below_which_heat_is_carried_cm-1": {"50%": 32, "90%": 106}, "percent_of_heat_by_frequency_cm-1": {"0 to 25": 36, "25 to 50": 39, "50 to 75": 10, "75 to 100": 4, "100 to 125": 2, "125 to 150": 1, "150 to 175": 1, "175 to 200": 2, "200 to 225": 2, "over 225": 3}, "percent_of_heat_by_branch": {"1": 32, "2": 22, "3": 20, "4": 2, "5": 2, "6": 2, "7 to 54": 21}, "modes_that_carry_the_most_heat": [{"branch": 1, "at": "q = (0, 0, 1/7)", "equivalent_wavevectors": 2, "frequency_cm-1": 14, "speed_km_per_s": 3.6, "lifetime_ps": 93, "percent_of_heat": 6.3}, {"branch": 1, "at": "q = (1/5, 0, 0)", "equivalent_wavevectors": 2, "frequency_cm-1": 11, "speed_km_per_s": 3.2, "lifetime_ps": 140, "percent_of_heat": 4.6}, {"branch": 3, "at": "q = (0, 1/5, 0)", "equivalent_wavevectors": 2, "frequency_cm-1": 32, "speed_km_per_s": 4.8, "lifetime_ps": 29, "percent_of_heat": 3.2}, {"branch": 3, "at": "q = (1/5, 1/5, 0)", "equivalent_wavevectors": 4, "frequency_cm-1": 38, "speed_km_per_s": 4.4, "lifetime_ps": 21, "percent_of_heat": 3.1}, {"branch": 3, "at": "q = (1/5, 0, 0)", "equivalent_wavevectors": 2, "frequency_cm-1": 23, "speed_km_per_s": 4.8, "lifetime_ps": 40, "percent_of_heat": 3.0}, {"branch": 1, "at": "q = (1/5, 1/5, 0)", "equivalent_wavevectors": 4, "frequency_cm-1": 18, "speed_km_per_s": 2.5, "lifetime_ps": 57, "percent_of_heat": 2.6}, {"branch": 1, "at": "q = (0, 1/5, 0)", "equivalent_wavevectors": 2, "frequency_cm-1": 15, "speed_km_per_s": 2.3, "lifetime_ps": 91, "percent_of_heat": 2.4}, {"branch": 2, "at": "q = (1/5, 0, 0)", "equivalent_wavevectors": 2, "frequency_cm-1": 13, "speed_km_per_s": 2.6, "lifetime_ps": 96, "percent_of_heat": 2.2}], "heat_capacity_weighted_anharmonic_linewidth_percent_of_frequency": 1.8, "cubic_forces_at_classical_thermal_displacements_percent_of_harmonic": 19, "four_phonon_percent_of_heat_carrying_phonons_scattering": 10, "tunnelling_percent_of_conductivity": 7}, "structure": {"cell": {"a": 13.599, "b": 10.476, "c": 6.998, "beta": 94.86}, "sites": [["Ba", "4e", 0, 0.1005, 0.25], ["Ba", "8f", 0.1282, 0.3703, 0.571], ["Al", "8f", 0.2061, 0.1228, 0.9338], ["P", "8f", 0.1222, 0.3141, 0.0275], ["P", "8f", 0.1689, 0.07, 0.6012]], "relaxed_in": "r²SCAN+rVV10", "starting_structure": "a calculated one from the Open Quantum Materials Database"}, "ground_state": {"method": "r²SCAN+rVV10", "program": "dft", "energy_above_hull_meV_per_atom": 12, "magnetic_order": "none"}, "notes_on_the_results": {"notes": ["The direction of the lowest principal value lies 22° from the normal to a and b.", "The conductivity would be 12% higher without four-phonon scattering, and unchanged in the relaxation-time approximation.", "Our own correction for the longest sound waves, which phono3py's mesh samples poorly, gives 17% of the conductivity.", "The grains' walls are taken to scatter every phonon. The conductivity in grains includes 0.14 W/(m K) of tunnelling, which was calculated again with the walls' scattering added to the modes' widths. The values by axis within one grain include tunnelling.", "Tunnelling isn't calculated again for the mean values without four-phonon scattering and with one isotope of each element, but is held at 0.14 W/(m K).", "By the fitted force constants, the lowest optical mode at Γ is 50 cm⁻¹, with 96% of its kinetic energy on Ba (84% on Ba2 and 12% on Ba1); and the lowest mode of the waves that double the cell, at q = (1/2, 1/2, 1/2), is 32 cm⁻¹, with 88% of its kinetic energy on Ba (69% on Ba2 and 19% on Ba1). Under 40 cm⁻¹ the fit can be off by tens of cm⁻¹, and can hide a weak instability. A mode can be low because its atoms are heavy, so these shares needn't show which atom is held most loosely.", "A separate calculation of its harmonic spectrum, by frozen waves, found no imaginary mode at its own wavevectors.", "The remaining notes are on the crystal's structure and ground state.", "The crystal lies 12 meV per atom above another structure of this formula, one from the Materials Project in space group Pnma."]}, "run_times": {"this_property": ["Drawing of randomly displaced supercells: 2 s on 4 vCPUs (AMD EPYC).", "r²SCAN+rVV10 single point, 82 runs: from 9 s (54 atoms, 4 k-points) to 38 s (90 atoms, 9 k-points) on 16 vCPUs (AMD EPYC), summing to 23 min.", "r²SCAN DFPT permittivity and Born charges with their ground state (18 atoms, 50 k-points, further k-points of its own for the field's response): 55 s on 16 vCPUs (AMD EPYC).", "phono3py and FourPhonon, phonon Boltzmann transport with three-phonon scattering and randomly sampled four-phonon processes, after a fit of force constants to given forces (18 atoms, 350 three-phonon q-points): 5.7 min on 16 vCPUs (AMD EPYC).", "Together these used 7.9 vCPU-hours."]}}